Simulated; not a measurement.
{"formula": "Au7P10I", "space_group": "P-31m", "property": "electronic permittivity and Born charges", "method": {"name": "HSE06 perturbation theory, with the ions held, on the structure from r²SCAN", "program": "dft", "known_error": "In our tests of HSE06 on 19 crystals without moments, the electronic permittivity was typically 2% from the measured one, and at worst 35% too low."}, "notes": ["The structure's stability wasn't tested in HSE06.", "The values leave out spin–orbit coupling.", "The remaining notes are on the crystal's structure and ground state.", "With spin–orbit coupling a gap in r²SCAN is usually too narrow, so it needn't be nearer the real one than the gap without."], "caution": "Some of these results are doubtful; see the notes after them.", "structure": {"cell": {"a": 6.236, "c": 11.148}, "sites": [["Au", "2c", "1/3", "2/3", 0], ["Au", "2e", 0, 0, 0.2782], ["Au", "3g", 0.5, 0, 0.5], ["P", "4h", "1/3", "2/3", 0.2079], ["P", "6k", 0.375, 0, 0.301], ["I", "1a", 0, 0, 0]], "relaxed_in": "r²SCAN", "starting_structure": "a measured one from the Crystallography Open Database"}, "values": {"electronic_permittivity": null, "refractive_index": null, "principal_refractive_indices": null, "birefringence": null, "reflectance_below_the_gap": null, "electronic_polarisability_Å3_per_formula_unit": null, "electronic_permittivity_tensor": null, "born_charges_e": null}, "ground_state": {"method": "r²SCAN", "program": "dft", "energy_above_hull_meV_per_atom": 0, "magnetic_order": "none"}, "notes_on_the_results": {"notes": ["The numbers that follow are only as calculated, and are too unsure to count as results. The response to a field didn't converge with the k-points of our usual mesh, and no finer one was run.", "Electronic permittivity ε∞, with the ions held: 12.42 in the plane of a and b and 9.89 along c, with a mean of 11.58. Well below the gap and above the vibrations, the mean gives a refractive index of 3.403, and the birefringence is 0.379, with the lower index for a field along c.", "Born charges in e, as means over directions: Au1 +0.27 (principal values −0.65, +0.72 and +0.72), Au2 −0.08 (principal values −0.59, −0.59 and +0.94), Au3 +0.30 (principal values −0.04, +0.21 and +0.74), P1 +0.32 (principal values +0.05, +0.05 and +0.85), P2 −0.01 (principal values −0.26, +0.03 and +0.21), I −2.52.", "Where the gap without exact exchange is narrow or closed, as it is here, HSE06's electronic permittivity can be far off.", "The remaining notes are on the crystal's structure and ground state.", "In our tests on compounds of Rh, Ir, Pd, Pt or Au with oxygen or a halogen, so narrow a gap in r²SCAN was typically 45 to 65% narrower than HSE06's, which may itself be too wide."]}, "run_times": {"this_property": ["HSE06 single point (18 atoms, 32 k-points): 77 s on 16 vCPUs (Intel Xeon).", "HSE06 DFPT permittivity and Born charges with their ground state (18 atoms, 32 k-points): 12 min on 16 vCPUs (AMD EPYC).", "Together these used 3.4 vCPU-hours."]}}